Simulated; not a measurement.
{"formula": "Ba3MgUS6", "space_group": "R-3c", "property": "lattice thermal conductivity", "of": {"temperature_K": 600}, "method": {"name": "the phonons' Boltzmann equation with three-phonon, four-phonon and isotope scattering but none by spins, and wave-like tunnelling between branches, on forces from r²SCAN+rVV10", "program": "The DFT code, phono3py 4.13 and FourPhonon 1.3, with our own scripts for the force constants", "known_error": "In our test of r²SCAN near 300 K on 7 crystals with such strongly damped phonons, it was typically a factor of 1.4 from the measured value, and mostly too low. None of those was a metal or a magnet, or held hydrogen."}, "notes": ["The crystal is taken as perfectly ordered, and any mixing of its elements on one kind of site, as in a solid solution, would usually lower the conductivity, and greatly if their masses differ widely.", "The conductivity is a mean over directions, for the perfect lattice as it is at 0 K, whether or not that survives to this temperature.", "The force constants were fitted to the forces in 64 randomly displaced supercells, with Born charges found by perturbation theory with PBEsol+U, on the crystal as relaxed in that, with a U of 4 eV on uranium.", "The forces are those of the ferromagnetic state that was calculated, at 0 K. Heat that the spins carry is left out, and so is their scattering of phonons. That scattering would lower the lattice's part, above all where the spins are disordered. In our test at 300 K, MnF₂, MnO and MnTe, and NiO and Fe₂O₃ with a U, came out at 0.7 to 1.4 times their measured conductivities, but Cr₂O₃ at 3.4 times.", "The strongest bonds set the cubic forces' share, which says little of a loosely held atom.", "The carriers' medians are weighted by the heat that each mode carries, and that of the free path needn't be the product of the other two. These medians follow whichever modes still carry the heat, so more scattering can raise them.", "Branches are counted from the lowest at each wavevector.", "The phonons' mesh has 375 wavevectors, and a listed mode's share of the heat is that of all its equivalent wavevectors together. The modes nearest Γ also stand for the longer waves that the mesh misses, so their shares, and those of the lowest frequencies, depend on the mesh.", "Tunnelling between branches is in the conductivity, and is left out of the shares of the heat and of the medians.", "The heat capacity and the diffusivity too are the vibrations' alone.", "Wavevectors q are in the reciprocal axes of the conventional cell.", "The vibrations are calculated without spin–orbit coupling, which can shift them with such heavy atoms.", "The remaining notes are on the crystal's structure and ground state.", "A partly filled 5f shell has several states in r²SCAN, and a calculation can end in one that is up to 0.1 eV per atom above the lowest, with another gap and another ranking of the magnetic orders.", "The ground state's moments on uranium are the spins alone, without the orbital moments that spin–orbit coupling brings. The real moments on uranium, and their order, may be quite different, or they may vanish.", "r²SCAN puts the filled 5f levels of uranium too high and the empty ones too low, so the real gap may be much wider than r²SCAN's.", "With spin–orbit coupling a gap in r²SCAN+rVV10 is usually too narrow, so it needn't be nearer the real one than the gap without.", "r²SCAN+rVV10 can choose the wrong magnetic order, or give one to a crystal that really has none."], "caution": "Some of these results are doubtful; see the notes after them.", "values": {"conductivity_W_per_m_K": 1.1, "conductivity_by_axis_W_per_m_K": {"a": 1.0, "b": 1.0, "c": 1.3}, "isotopically_pure_conductivity_W_per_m_K": 1.1, "conductivity_in_100_nm_grains_W_per_m_K": 0.92, "conductivity_by_axis_within_one_100_nm_grain_W_per_m_K": {"a": 0.81, "b": 0.81, "c": 1.1}, "frequency_below_which_heat_is_carried_in_100_nm_grains_cm-1": {"50%": 42, "90%": 111}, "percent_of_heat_by_the_lowest_three_branches_in_100_nm_grains": 73, "lattice_thermal_diffusivity_mm2_per_s": 0.72, "isochoric_heat_capacity_MJ_per_m3_K": 1.56, "heat_carriers": {"median_free_path_nm": 19, "median_speed_km_per_s": 2.4, "median_lifetime_ps": 7.4, "percent_of_heat_capacity_that_carries_half_the_heat": 0.52}, "frequency_below_which_heat_is_carried_cm-1": {"50%": 35, "90%": 94}, "percent_of_heat_by_frequency_cm-1": {"0 to 20": 12, "20 to 40": 43, "40 to 60": 27, "60 to 80": 5, "80 to 100": 4, "100 to 120": 2, "120 to 140": 0, "140 to 160": 1, "160 to 180": 1, "over 180": 5}, "percent_of_heat_by_branch": {"1": 22, "2": 27, "3": 30, "4": 3, "5": 2, "6": 1, "7 to 66": 15}, "modes_that_carry_the_most_heat": [{"branch": 3, "at": "q = (1/5, 0, 0)", "equivalent_wavevectors": 6, "frequency_cm-1": 28, "speed_km_per_s": 4.2, "lifetime_ps": 18, "percent_of_heat": 8.3}, {"branch": 2, "at": "q = (1/5, 0, 0)", "equivalent_wavevectors": 6, "frequency_cm-1": 16, "speed_km_per_s": 2.4, "lifetime_ps": 25, "percent_of_heat": 3.8}, {"branch": 3, "at": "q = (1/5, 0, 1/5)", "equivalent_wavevectors": 6, "frequency_cm-1": 35, "speed_km_per_s": 4.2, "lifetime_ps": 10, "percent_of_heat": 3.6}, {"branch": 1, "at": "q = (1/5, 0, 0)", "equivalent_wavevectors": 6, "frequency_cm-1": 16, "speed_km_per_s": 2.4, "lifetime_ps": 22, "percent_of_heat": 3.4}, {"branch": 3, "at": "q = (0, 0, 1/5)", "equivalent_wavevectors": 2, "frequency_cm-1": 24, "speed_km_per_s": 4.8, "lifetime_ps": 21, "percent_of_heat": 3.2}, {"branch": 3, "at": "q = (0, 1/5, 1/5)", "equivalent_wavevectors": 6, "frequency_cm-1": 34, "speed_km_per_s": 4.0, "lifetime_ps": 8.7, "percent_of_heat": 2.9}, {"branch": 2, "at": "q = (0, 1/5, 1/5)", "equivalent_wavevectors": 6, "frequency_cm-1": 22, "speed_km_per_s": 2.7, "lifetime_ps": 18, "percent_of_heat": 2.7}, {"branch": 2, "at": "q = (1/5, 0, 1/5)", "equivalent_wavevectors": 6, "frequency_cm-1": 22, "speed_km_per_s": 2.7, "lifetime_ps": 18, "percent_of_heat": 2.7}], "heat_capacity_weighted_anharmonic_linewidth_percent_of_frequency": 5.3, "cubic_forces_at_classical_thermal_displacements_percent_of_harmonic": 24, "four_phonon_percent_of_heat_carrying_phonons_scattering": 7, "tunnelling_percent_of_conductivity": 22}, "structure": {"cell": {"a": 12.057, "c": 13.699}, "sites": [["Ba", "18e", 0.3793, 0, 0.25], ["Mg", "6b", 0, 0, 0], ["U", "6a", 0, 0, 0.25], ["S", "36f", 0.0254, 0.1805, 0.3824]], "relaxed_in": "r²SCAN+rVV10", "starting_structure": "a guess, made by putting other elements into another crystal's structure, and relaxing or resizing it with learned potentials"}, "ground_state": {"method": "r²SCAN+rVV10", "program": "dft", "energy_above_hull_meV_per_atom": 0, "magnetic_order": "ferromagnetic", "kind_of_order_is_decided_in_this_method": false}, "notes_on_the_results": {"notes": ["The conductivity would be 6% higher without four-phonon scattering, and unchanged in the relaxation-time approximation.", "Our own correction for the longest sound waves, which phono3py's mesh samples poorly, gives 12% of the conductivity.", "The grains' walls are taken to scatter every phonon. The conductivity in grains includes 0.25 W/(m K) of tunnelling, which was calculated again with the walls' scattering added to the modes' widths. The values by axis within one grain include tunnelling.", "Tunnelling isn't calculated again for the mean values without four-phonon scattering and with one isotope of each element, but is held at 0.25 W/(m K).", "By the fitted force constants, the lowest optical mode at Γ is 61 cm⁻¹, moving the atoms mostly perpendicular to c, with 63% of its kinetic energy on U, 26% on Ba and 11% on S; and the lowest mode of the waves that double the cell, at q = (1/2, 0, 1/2), is 43 cm⁻¹, moving the atoms mostly perpendicular to c, with 46% of its kinetic energy on Ba, 35% on U and 18% on S. A mode can be low because its atoms are heavy, so these shares needn't show which atom is held most loosely.", "At 600 K its phonons are strongly damped. Heat then also shifts their frequencies, which is left out, and can change the value by a third or more.", "A separate calculation of its harmonic spectrum, by frozen waves, found no imaginary mode at its own wavevectors.", "The remaining notes are on the crystal's structure and ground state.", "The magnetic order is undecided, since the lowest states are too close to rank with confidence.", "The gap depends on the order: in r²SCAN+rVV10 and on the same k-points, another state, with opposed spins and no net moment, has a gap that is 0.09 eV wider."]}, "run_times": {"this_property": ["Drawing of randomly displaced supercells: 1 s on 4 vCPUs (AMD EPYC).", "r²SCAN+rVV10 single point, 68 runs (spin-polarised): from 24 s (66 atoms, 4 k-points) to 4.5 min (110 atoms, 4 k-points) on 16 vCPUs, summing to 1.9 h.", "PBEsol+U single point, 4 runs (22 atoms, 3×3×3 k-mesh, spin-polarised): from 24 s (light settings) to 48 s on 4 vCPUs (Intel Xeon), summing to 2.3 min.", "PBEsol+U single point (22 atoms, 108 k-points, spin-polarised): 50 s on 16 vCPUs (Intel Xeon).", "PBEsol+U search for the lowest filling of the orbitals, 2 runs (22 atoms, 2×2×2 k-mesh, spin-polarised, light settings): 17 to 18 s each on 4 vCPUs (Intel Xeon).", "PBEsol+U relaxation (22 atoms, 3×3×3 k-mesh, spin-polarised, 6 steps): 60 s on 16 vCPUs (Intel Xeon).", "PBEsol+U single point with band energies, 2 runs (22 atoms, 108 k-points, spin-polarised): 46 s (bands at 9 k-points) and 57 s (bands at 27 k-points) on 16 vCPUs (Intel Xeon).", "PBEsol+U DFPT permittivity and Born charges with their ground state (22 atoms, 32 k-points, 144-point k-mesh for the field's response in a reduced basis, spin-polarised): 11 min on 16 vCPUs (Intel Xeon).", "phono3py and FourPhonon, phonon Boltzmann transport with three-phonon scattering and randomly sampled four-phonon processes, after a fit of force constants to given forces (22 atoms, 375 three-phonon q-points): 5.6 min on 16 vCPUs (AMD EPYC).", "Together these used 35 vCPU-hours."]}}